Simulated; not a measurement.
{"material": "amorphous Nb₀.₆Hf₀.₄O₂.₃ on InGaAs₂", "family": "amorphous insulators on silicon, germanium and other cubic channels", "design": {"channel": "InGaAs2", "host": "Nb", "guest": "Hf", "share": 0.4, "nitrogen": 0}, "what": "one cell of amorphous Nb₀.₆Hf₀.₄O₂.₃", "formula": "Hf12Nb18O69", "method": "Quenched from the melt with the learned potential PET-MAD, which also gave the vibrations, and relaxed with its cell in r²SCAN (our DFT code). The gap with vibrations is from one snapshot, so its difference from the gap at rest is noisy. A gap is at Γ. It passes over one filled level for every 20 anions, and up to as many empty ones that are spread over fewer than ten atoms. The number of empty levels that are passed over is 1 in r²SCAN, 1 in HSE06, and in dielectric-dependent PBE0 1 at rest and 0 in the snapshot. So those four gaps may not all end on the same level. With no empty level passed over in each, and the same filled ones, the gaps would be 3.31, 4.35, 5.10 and 4.93 eV. Our DFT code is version 0.2.0, and VASP is version 6.6.1, in our patched build r10. PET-MAD gives forces in two ways, as the gradient of its energy and by a quicker direct prediction, which needn't agree with it. This cell was quenched with the gradient, and the glasses in the method's own check against measurements with the direct forces. The optical permittivity is from r²SCAN in VASP.", "check_against_measurements": {"summary": "This method failed its check, against internal photoemission from one group on 12 channels and photoemission from seven groups on silicon. Between channels, a change in the insulator's conduction edge over the channel's valence edge was 0.68 eV off (root mean square), where 0.5 was allowed and predicting no change gives 0.70. A change of insulator was 0.69 eV off for electrons, against 0.64, and 0.87 for holes, against 0.92. Without silica, both were about twice as far off as predicting no change. Against internal photoemission, the conduction edges of insulators other than silica lay 0.5 eV too low on silicon, on average, and 0.5 eV too high on germanium. Barriers for holes were 0.7 eV too high on average, and Al₂O₃'s and HfO₂'s on silicon 0.9 to 2.3 eV too high. Nine of the alloy channels weren't compared, SiGe among them. The channel's gap, which the barrier for electrons subtracts, is unchecked, as are the density, the permittivity and the bonds.", "properties": {}}, "caveats": ["By our own rule, a cell is partly crystallised if its cations' strongest Bragg peak is over half a perfect crystal's. Glassy ones have 0.15 to 0.4 of it, and some lie between.", "The hybrid's gaps of these glasses can miss those of real films by about 2 eV either way. Silica's is 9.9 eV against a measured 8.9 (Afanas'ev and Stesmans, 2000)."], "quench_ps": 13.8, "partly_crystallised": false, "density_g_cm3": 5.53, "optical_permittivity_zz": 4.035, "gap_ev": {"r2scan": 3.436, "hse06": 4.476, "dielectric_dependent_pbe0": 5.222, "dielectric_dependent_pbe0_with_vibrations": 4.927}, "cations": {"Hf": {"anions_around": 6.0, "median_bond_angstrom": 2.089}, "Nb": {"anions_around": 5.444, "median_bond_angstrom": 1.947}}, "largest_force_left_ev_angstrom": 0.018, "structure_from_learned_potential": {"lattice_angstrom": [[11.396, 0.0, 0.0], [0.0, 11.396, 0.0], [0.0, 0.0, 11.396]], "sites_fractional": [["O", 0.4529, 0.418, 0.7394], ["Nb", 0.0593, 0.0024, 0.0093], ["O", 0.8416, 0.4441, 0.9239], ["O", 0.203, 0.576, 0.7452], ["Nb", 0.7002, 0.135, 0.4817], ["O", 0.2791, 0.7947, 0.8936], ["O", 0.706, 0.1828, 0.0073], ["Nb", 0.0564, 0.5053, 0.7129], ["O", 0.0394, 0.0162, 0.8508], ["O", 0.2841, 0.5571, 0.4879], ["Hf", 0.396, 0.9463, 0.967], ["O", 0.1613, 0.6666, 0.2108], ["O", 0.4811, 0.1601, 0.7532], ["O", 0.4978, 0.7952, 0.0007], ["O", 0.2489, 0.1744, 0.1817], ["Hf", 0.2831, 0.3889, 0.4127], ["Hf", 0.9698, 0.3262, 0.9902], ["Nb", 0.7461, 0.8817, 0.7123], ["O", 0.7339, 0.7573, 0.8134], ["Nb", 0.256, 0.2073, 0.0179], ["O", 0.522, 0.1371, 0.5355], ["O", 0.7751, 0.9999, 0.8325], ["O", 0.7179, 0.8401, 0.0639], ["Hf", 0.7036, 0.8321, 0.4094], ["O", 0.4103, 0.1414, 0.995], ["O", 0.3808, 0.9492, 0.7862], ["O", 0.2321, 0.2308, 0.8404], ["O", 0.5039, 0.8294, 0.2445], ["O", 0.8955, 0.018, 0.0413], ["O", 0.5366, 0.3584, 0.9746], ["O", 0.8657, 0.2905, 0.1319], ["O", 0.0484, 0.1638, 0.6541], ["Hf", 0.1517, 0.6371, 0.4019], ["O", 0.2321, 0.0271, 0.9899], ["O", 0.7054, 0.6229, 0.0351], ["O", 0.1035, 0.0085, 0.4246], ["O", 0.0716, 0.4226, 0.085], ["O", 0.8991, 0.5632, 0.2237], ["O", 0.663, 0.2822, 0.7686], ["O", 0.8512, 0.9465, 0.3749], ["Nb", 0.7316, 0.2194, 0.1831], ["Hf", 0.2059, 0.4894, 0.1557], ["Hf", 0.9836, 0.7547, 0.61], ["O", 0.9193, 0.6656, 0.9893], ["O", 0.9529, 0.6359, 0.7474], ["O", 0.8901, 0.236, 0.8392], ["Nb", 0.5762, 0.7371, 0.1257], ["O", 0.3123, 0.3623, 0.0529], ["Nb", 0.8527, 0.6859, 0.1514], ["Nb", 0.2117, 0.0873, 0.3221], ["O", 0.9116, 0.4047, 0.6551], ["O", 0.6755, 0.2909, 0.5373], ["O", 0.3004, 0.1233, 0.6188], ["O", 0.6023, 0.3183, 0.2048], ["O", 0.033, 0.7815, 0.4318], ["O", 0.3536, 0.4218, 0.2575], ["O", 0.718, 0.7324, 0.2608], ["Nb", 0.4173, 0.8493, 0.3931], ["Hf", 0.4806, 0.4168, 0.1234], ["O", 0.0533, 0.596, 0.5482], ["O", 0.919, 0.9042, 0.6895], ["O", 0.7892, 0.7878, 0.5609], ["Hf", 0.5618, 0.2027, 0.9097], ["O", 0.0547, 0.411, 0.842], ["O", 0.2148, 0.2262, 0.4088], ["O", 0.144, 0.4753, 0.3304], ["O", 0.0798, 0.1861, 0.0167], ["Hf", 0.5291, 0.2965, 0.6368], ["O", 0.5449, 0.7702, 0.4605], ["O", 0.3724, 0.8989, 0.5678], ["O", 0.3962, 0.6841, 0.6859], ["O", 0.1484, 0.8054, 0.6621], ["O", 0.3168, 0.8582, 0.1147], ["O", 0.2689, 0.5977, 0.0296], ["Nb", 0.8002, 0.3774, 0.7683], ["O", 0.419, 0.3793, 0.5227], ["Nb", 0.7273, 0.9967, 0.022], ["O", 0.0824, 0.837, 0.017], ["Nb", 0.2963, 0.8017, 0.7305], ["O", 0.7749, 0.189, 0.345], ["O", 0.631, 0.9892, 0.4204], ["O", 0.5964, 0.9381, 0.6678], ["O", 0.2897, 0.7587, 0.3825], ["O", 0.9534, 0.8057, 0.207], ["Nb", 0.1936, 0.2244, 0.6846], ["Nb", 0.9984, 0.9142, 0.3286], ["Nb", 0.2136, 0.7479, 0.0678], ["Hf", 0.3426, 0.515, 0.6547], ["O", 0.7968, 0.0824, 0.6023], ["Hf", 0.9187, 0.0865, 0.7456], ["O", 0.5702, 0.0089, 0.9495], ["O", 0.7253, 0.5261, 0.7649], ["O", 0.5102, 0.5872, 0.1463], ["O", 0.3503, 0.0049, 0.3478], ["O", 0.0888, 0.0067, 0.2082], ["Nb", 0.793, 0.6157, 0.8971], ["O", 0.1961, 0.3822, 0.6229], ["Nb", 0.45, 0.0278, 0.6415], ["O", 0.6967, 0.051, 0.1761]]}, "structure_after_r2scan": {"lattice_angstrom": [[11.522, 0.072, 0.041], [0.072, 11.381, 0.028], [0.041, 0.028, 11.262]], "sites_fractional": [["O", 0.4564, 0.423, 0.7378], ["Nb", 0.0599, 0.0014, 0.0134], ["O", 0.8428, 0.444, 0.923], ["O", 0.1985, 0.565, 0.7471], ["Nb", 0.7018, 0.1339, 0.4821], ["O", 0.2821, 0.7949, 0.8927], ["O", 0.7056, 0.1855, 0.0055], ["Nb", 0.0544, 0.5005, 0.709], ["O", 0.0416, 0.0156, 0.8517], ["O", 0.2816, 0.5565, 0.4864], ["Hf", 0.3977, 0.9484, 0.969], ["O", 0.1617, 0.6675, 0.2083], ["O", 0.4795, 0.1636, 0.7521], ["O", 0.4995, 0.7952, 0.0007], ["O", 0.2491, 0.1712, 0.1829], ["Hf", 0.277, 0.3871, 0.4143], ["Hf", 0.9684, 0.3242, 0.9904], ["Nb", 0.7467, 0.8832, 0.7122], ["O", 0.7363, 0.7584, 0.8148], ["Nb", 0.2545, 0.2059, 0.0156], ["O", 0.5243, 0.1382, 0.5334], ["O", 0.7768, 0.0004, 0.8347], ["O", 0.7171, 0.8425, 0.0635], ["Hf", 0.7019, 0.8325, 0.4108], ["O", 0.4091, 0.1409, 0.9942], ["O", 0.3842, 0.9516, 0.7878], ["O", 0.2307, 0.2284, 0.8358], ["O", 0.5056, 0.8292, 0.2446], ["O", 0.8968, 0.0177, 0.041], ["O", 0.5287, 0.3583, 0.9739], ["O", 0.863, 0.2922, 0.1324], ["O", 0.048, 0.1601, 0.6501], ["Hf", 0.1519, 0.6386, 0.3987], ["O", 0.2324, 0.0269, 0.9901], ["O", 0.71, 0.6248, 0.0365], ["O", 0.1027, 0.0069, 0.4274], ["O", 0.0685, 0.427, 0.0783], ["O", 0.9077, 0.5711, 0.2318], ["O", 0.661, 0.2844, 0.7698], ["O", 0.8508, 0.9494, 0.382], ["Nb", 0.7291, 0.2217, 0.182], ["Hf", 0.2021, 0.4876, 0.1527], ["Hf", 0.9862, 0.7548, 0.6124], ["O", 0.921, 0.665, 0.99], ["O", 0.9525, 0.6328, 0.7487], ["O", 0.8881, 0.2342, 0.839], ["Nb", 0.5801, 0.7358, 0.1249], ["O", 0.3075, 0.3597, 0.0511], ["Nb", 0.8568, 0.6895, 0.1533], ["Nb", 0.2104, 0.0869, 0.3246], ["O", 0.9091, 0.4021, 0.6506], ["O", 0.6768, 0.2904, 0.5382], ["O", 0.3015, 0.1205, 0.6159], ["O", 0.5982, 0.3185, 0.2046], ["O", 0.0337, 0.7827, 0.4326], ["O", 0.3493, 0.4193, 0.2571], ["O", 0.7187, 0.7327, 0.2616], ["Nb", 0.4175, 0.8483, 0.3921], ["Hf", 0.4764, 0.4185, 0.1249], ["O", 0.0529, 0.5954, 0.5471], ["O", 0.9195, 0.903, 0.691], ["O", 0.7891, 0.7887, 0.5625], ["Hf", 0.5608, 0.204, 0.9101], ["O", 0.052, 0.4005, 0.8358], ["O", 0.2094, 0.2241, 0.4141], ["O", 0.142, 0.4755, 0.3299], ["O", 0.0805, 0.1862, 0.018], ["Hf", 0.5293, 0.2995, 0.6348], ["O", 0.5454, 0.7725, 0.4635], ["O", 0.3743, 0.8989, 0.572], ["O", 0.3896, 0.6826, 0.6842], ["O", 0.1492, 0.8029, 0.663], ["O", 0.3178, 0.8585, 0.1181], ["O", 0.2782, 0.5945, 0.0321], ["Nb", 0.7993, 0.3756, 0.7661], ["O", 0.4134, 0.3753, 0.5223], ["Nb", 0.7289, 0.9984, 0.0201], ["O", 0.0873, 0.8364, 0.0196], ["Nb", 0.2982, 0.8072, 0.726], ["O", 0.7739, 0.1908, 0.3448], ["O", 0.6315, 0.9908, 0.4186], ["O", 0.5983, 0.9416, 0.6691], ["O", 0.2917, 0.7581, 0.3825], ["O", 0.951, 0.8126, 0.2072], ["Nb", 0.1911, 0.2209, 0.6791], ["Nb", 0.9958, 0.9178, 0.3311], ["Nb", 0.2213, 0.7474, 0.0642], ["Hf", 0.3393, 0.5136, 0.6545], ["O", 0.7967, 0.0807, 0.6051], ["Hf", 0.9213, 0.0843, 0.746], ["O", 0.5713, 0.0106, 0.9519], ["O", 0.7286, 0.527, 0.7631], ["O", 0.5157, 0.5861, 0.1471], ["O", 0.3491, 0.0046, 0.3519], ["O", 0.0866, 0.0106, 0.2093], ["Nb", 0.7973, 0.6148, 0.8961], ["O", 0.1927, 0.3785, 0.616], ["Nb", 0.4516, 0.0315, 0.6416], ["O", 0.6988, 0.0535, 0.1773]]}, "run_times": ["r²SCAN and HSE06 on the channel's crystal in our DFT code (8 atoms): 279 s on 16 vCPUs (AMD EPYC).", "melt and quench of the insulator on the channel with PET-MAD, 10 runs (232 atoms): 869 to 1,632 s each on 16 vCPUs (AMD EPYC).", "r²SCAN relaxation of the stack in our DFT code, 10 runs (232 atoms): 339 to 952 s each on 16 vCPUs (AMD EPYC, Intel Xeon).", "melt, quench and vibrations of the glass with PET-MAD, on its energy's gradient, 6 runs (99 atoms): 2,327 to 3,731 s each on 4 vCPUs (AMD EPYC, Intel Xeon).", "r²SCAN relaxation of the glass in our DFT code, 6 runs (99 atoms): 388 to 841 s each on 16 vCPUs (AMD EPYC, Intel Xeon).", "levels of the glass in our DFT code, once with HSE06 and twice with dielectric-dependent PBE0, 6 runs (99 atoms): 376 to 937 s each on 16 vCPUs (AMD EPYC, Intel Xeon)."]}